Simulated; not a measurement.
{"formula": "Tm3Ru", "space_group": "Pnma", "property": "plasma frequency and Fermi velocity", "method": {"name": "r²SCAN", "program": "Our DFT code and BoltzTraP2 26.3.1", "known_error": "In our tests on 28 metals, its plasma frequencies missed the measured ones by 13% in the median and were mostly too high, most of all in the magnets Fe and FeSn, at 1.7 and 2.6 times the measured."}, "notes": ["BoltzTraP2 interpolated the bands from 616 irreducible k-points. The sums over the Fermi surface are at 300 K, without spin–orbit coupling. The plasma frequency is Drude's, unscreened. All electrons are taken to have one mean free path λ, which isn't calculated. Correlations that make electrons heavier are left out.", "The remaining notes are on the crystal's structure and ground state.", "Tm is calculated as trivalent, with its 4f electrons held in the core, so their moment and levels are left out. Its PAW file is pslibrary's, regenerated with an added f projector that was set by agreement with VASP."], "values": {"plasma_frequency_eV": 1.89, "rms_fermi_velocity_1e5_m_per_s": 2.56, "resistivity_times_mean_free_path_1e-16_ohm_m2": 37.6, "lowest_plasma_frequency_eV": 1.69, "highest_plasma_frequency_eV": 2.14, "resistivity_times_mean_free_path_along_best_axis_1e-16_ohm_m2": 30.6, "resistivity_times_mean_free_path_along_worst_axis_1e-16_ohm_m2": 50.2}, "structure": {"cell": {"a": 7.191, "b": 8.942, "c": 6.191}, "sites": [["Tm", "4c", 0.0431, 0.25, 0.1295], ["Tm", "8d", 0.1759, 0.064, 0.6694], ["Ru", "4c", 0.3859, 0.25, 0.9667]], "relaxed_in": "r²SCAN", "starting_structure": "a calculated one from the Materials Project"}, "ground_state": {"method": "r²SCAN", "program": "our DFT code", "energy_above_hull_meV_per_atom": 0, "magnetic_order_without_4f_moments": "none"}, "notes_on_the_results": {"notes": ["The plasma frequency is 2.14 eV along b, 1.83 along c and 1.69 along a, with a root mean square of 1.89. On their own k-mesh, these sums have 0.52 states per eV and atom at the Fermi level.", "The resistivity times λ is 30.6 × 10⁻¹⁶ Ω m² along b, 36.8 along c and 50.2 along a, with a harmonic mean of 37.6."]}, "run_times": {"this_property": ["Our DFT code, r²SCAN single point with band energies, 7 runs (16 atoms, 120 k-points): from 15 s (bands at 45 k-points) to 59 s (bands at 616 k-points) on 16 vCPUs (AMD EPYC), summing to 4.0 min.", "BoltzTraP2, band interpolation and Boltzmann transport, 4 runs (16 atoms, 11 bands): from 3 s (45 irreducible k-points) to 5 s (616 irreducible k-points) on 4 vCPUs (AMD EPYC), summing to 14 s.", "Together these used 64 vCPU-minutes."]}}